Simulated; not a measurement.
{"formula": "V6Mo5Si", "space_group": "Immm", "property": "plasma frequency and Fermi velocity", "method": {"name": "r²SCAN", "program": "The DFT code and BoltzTraP2 26.3.1", "known_error": "In our tests on 28 metals, its plasma frequencies missed the measured ones by 13% in the median and were mostly too high, most of all in the magnets Fe and FeSn, at 1.7 and 2.6 times the measured."}, "notes": ["BoltzTraP2 interpolated the bands from 1331 irreducible k-points. The sums over the Fermi surface are at 300 K, without spin–orbit coupling. The plasma frequency is Drude's, unscreened. All electrons are taken to have one mean free path λ, which isn't calculated. Correlations that make electrons heavier are left out."], "structure": {"cell": {"a": 4.278, "b": 6.104, "c": 12.929}, "sites": [["V", "4g", 0, 0.2427, 0], ["V", "8l", 0, 0.2516, 0.3324], ["Mo", "2b", 0, 0.5, 0.5], ["Mo", "4i", 0, 0, 0.1691], ["Mo", "4j", 0.5, 0, 0.3414], ["Si", "2c", 0.5, 0.5, 0]], "relaxed_in": "r²SCAN", "starting_structure": "a calculated one from the Alexandria database"}, "values": {"plasma_frequency_eV": 3.89, "rms_fermi_velocity_1e5_m_per_s": 3.67, "resistivity_times_mean_free_path_1e-16_ohm_m2": 13.1, "lowest_plasma_frequency_eV": 3.53, "highest_plasma_frequency_eV": 4.27, "resistivity_times_mean_free_path_along_best_axis_1e-16_ohm_m2": 10.5, "resistivity_times_mean_free_path_along_worst_axis_1e-16_ohm_m2": 15.2}, "ground_state": {"method": "r²SCAN", "program": "dft", "energy_above_hull_meV_per_atom": 53, "magnetic_order": "none"}, "notes_on_the_results": {"notes": ["The plasma frequency is 4.27 eV along b, 3.84 along c and 3.53 along a, with a root mean square of 3.89. On their own k-mesh, these sums have 0.61 states per eV and atom at the Fermi level.", "The resistivity times λ is 10.5 × 10⁻¹⁶ Ω m² along b, 14.8 along c and 15.2 along a, with a harmonic mean of 13.1."]}, "run_times": {"this_property": ["r²SCAN single point with band energies, 8 runs (12 atoms, 243 k-points): from 13 s (bands at 93 k-points) to 24 s (bands at 666 k-points) on 16 vCPUs, summing to 2.5 min.", "BoltzTraP2, band interpolation and Boltzmann transport, 4 runs (12 atoms): from 4 s (10 bands, 93 irreducible k-points) to 11 s (11 bands, 1,331 irreducible k-points) on 4 vCPUs (Intel Xeon), summing to 29 s.", "Together these used 42 vCPU-minutes."]}}